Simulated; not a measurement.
{"formula": "RuAgSn4", "space_group": "I4/mcm", "property": "Bader charges", "method": {"name": "r²SCAN, with Bader's analysis of the density", "program": "our DFT code", "known_error": "In our tests on over 100 crystals, our DFT code's and VASP's mean charges of an element differed by 0.01 e in the median, and by about 0.3 e at most, in perchlorates, where our DFT code's match a calculation with all the electrons."}, "notes": ["A Bader charge is not an oxidation state: in a salt it's usually smaller, and in an alloy it also counts how the atoms share the space.", "Our own script averages the atoms' charges, and gives any maximum of the density on a bond between two like atoms of a non-metal or metalloid to those atoms.", "Electrons between the atoms, as in an electride, count as an atom's unless the density has a maximum there.", "The values leave out spin–orbit coupling.", "The remaining notes are on the crystal's structure and ground state.", "r²SCAN puts grey tin, the reference for Sn, about 0.1 eV per atom too far below white tin, the metal (against the real difference in Mehl et al., arXiv:2010.07168). So a metal's formation energy can be about 0.1 eV too high for each Sn atom, as our fit to measured intermetallics also finds, with a wide scatter. That changes its energy above the hull only where elemental Sn is a competing phase."], "values": {"mean_charges_e": {"Ru": -0.72, "Ag": -0.18, "Sn": 0.22}, "mean_basin_volumes_Å3": {"Ru": 18.9, "Ag": 19.3, "Sn": 22.6}}, "structure": {"cell": {"a": 6.698, "c": 11.449}, "sites": [["Ru", "4a", 0, 0, 0.25], ["Ag", "4c", 0, 0, 0], ["Sn", "16l", 0.1568, 0.6568, 0.1402]], "relaxed_in": "r²SCAN", "starting_structure": "a calculated one, made by putting other elements into a structure from the Materials Project or the Crystallography Open Database and relaxing it with the learned potential PET-OMat"}, "ground_state": {"method": "r²SCAN", "program": "our DFT code", "energy_above_hull_meV_per_atom": 56, "magnetic_order": "none"}, "run_times": {"this_property": ["Our DFT code, r²SCAN single point with Bader charges (12 atoms, 432 k-points): 41 s on 4 vCPUs (AMD EPYC)."]}}